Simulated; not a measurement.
{"formula": "Na2MnGe2Se6", "space_group": "I4/mcm", "property": "relaxed structure and ground state", "method": {"name": "revPBE", "program": "dft", "in_general": "The crystal is relaxed with density functional theory in a plane-wave PAW code, using revPBE, a GGA functional, with spin. DFT starts from a learned potential's guess (PET-MAD or PET-OMat) where that lies near the starting structure, and from the starting structure too where the guess goes far. A few collinear magnetic orders are tried wherever a moment survives, and the relaxation keeps the starting symmetry unless such an order lowers it. All this is at 0 K, for perfectly ordered crystals, without zero-point energy, spin–orbit coupling, a Hubbard U or long-range dispersion forces."}, "values": {"volume_Å3_per_atom": 29.6, "density_g_per_cm3": 3.67, "formation_energy_eV_per_atom": -0.58, "band_gap_eV": 1.17, "least_direct_gap_eV": 1.21, "magnetic_order": "antiferromagnetic", "net_spin_moment_μB_per_formula_unit": 0.0, "largest_atomic_spin_moment_μB": 4.21}, "structure": {"cell": {"a": 8.182, "c": 19.452}, "sites": [["Na", "8f", 0, 0, 0.1228], ["Mn", "4b", 0, 0.5, 0.25], ["Ge", "8g", 0, 0.5, 0.0836], ["Se", "8h", 0.1575, 0.6575, 0], ["Se", "16l", 0.1626, 0.6626, 0.3412]], "relaxed_in": "revPBE", "starting_structure": "a measured one from the Crystallography Open Database", "before_relaxation": {"space_group": "I4/mcm", "cell": {"a": 7.772, "c": 19.077}, "sites": [["Na", "8f", 0, 0, 0.113], ["Mn", "4b", 0, 0.5, 0.25], ["Ge", "8g", 0, 0.5, 0.0842], ["Se", "8h", 0.1624, 0.6624, 0], ["Se", "16l", 0.1705, 0.6705, 0.3423]]}}, "measured": ["Measured at 153 K: a = 7.772 Å and c = 19.077 Å (Zhou et al., Journal of Materials Chemistry C, 2016; COD 7235124). The relaxed volume is 13.0% larger. In the measured cell, the relaxed fractional coordinates put every atom within 0.19 Å of its measured place."], "notes_on_the_results": {"notes": ["Relaxed Na₂MnGe₂Se₆: space group I4/mcm, 22 atoms in the primitive cell, 29.60 Å³ per atom, 3.67 g/cm³", "Neighbours: Na has 4 Se at 3.14 Å [NaSe₄, all to one side, with angles of 87 and 154°]. Mn has 4 Se at 2.59 Å [MnSe₄ tetrahedron, angles 93 to 118°]. Ge has 4 Se (2 at 2.38 and 2 at 2.44 Å) [GeSe₄ tetrahedron, angles 97 to 114°]. Se1 has 2 Ge at 2.44 Å (83° apart). Se2 has 1 Ge at 2.38 Å, 1 Mn at 2.59 Å (Ge–Se–Mn 81°) and 2 Na at 3.14 Å. The shortest Mn–Ge distance is 3.24 Å and Ge–Ge 3.25 Å.", "DFT ends in this structure both from the starting structure and from a learned potential's guess.", "Formation energy: −0.580 eV per atom, from bcc Na (space group Im-3m), α-Mn (space group I-43m, taken as ferrimagnetic, unlike the real metal), Ge (space group Fd-3m) and trigonal Se (space group P3_121).", "Magnetism: antiferromagnetic, with no net moment. Spins are opposed in all of the Mn–Mn pairs at 5.79 Å and in none at 8.18 Å. The spins form alternating (100) layers, 4.1 Å apart. The moments within atomic spheres, whose radii are about 0.4 of each atom's shortest bond and so grow with it, are Mn ±4.21 μB.", "This is the lowest state found from seven collinear starts. On the structure relaxed from parallel spins, rougher runs with fewer k-points give the states these energies in meV per Mn, by the share of Mn–Mn pairs that are opposed: this order (all at 5.79 Å and none at 9.73 Å), −9.9; none at 5.79 Å and all at 9.73 Å, −7.4; half at 5.79 Å and half at 9.73 Å, −6.0; half at 5.79 Å and all at 9.73 Å, −5.9; parallel, 0. With the full k-points, and relaxed only where that promised a gain, this state lies 9.6 meV per Mn below parallel spins. Relaxing this order promised next to no gain, so its structure is the one to which the parallel start relaxed. The list leaves out further states, from −5.3 up.", "Band gap (revPBE): 1.17 eV, indirect. The least direct gap is 1.21 eV. That is in the zone of the magnetic cell, which is twice as large as the crystal's primitive cell and folds its bands."]}, "run_times": {"this_calculation": ["revPBE single point, 9 runs (22 atoms, spin-polarised): from 24 s (3×3×3 k-mesh, light settings) to 83 s (72 k-points) on 4 vCPUs, summing to 7.4 min.", "revPBE single point, 6 runs (44 atoms, spin-polarised): from 16 s to 64 s (both of those: 16 k-points, light settings) on 16 vCPUs, summing to 2.9 min.", "revPBE relaxation (22 atoms, 32 k-points, spin-polarised, 8 steps): 86 s on 16 vCPUs (AMD EPYC).", "revPBE relaxation (22 atoms, 9 k-points, spin-polarised, 6 steps): 38 s on 4 vCPUs (Intel Xeon).", "revPBE single point with band energies, 2 runs (44 atoms, 32 k-points, spin-polarised): 62 s (bands at 28 k-points) and 2.9 min (bands at 47 k-points) on 16 vCPUs (Intel Xeon).", "Together these used 2.7 vCPU-hours."]}}